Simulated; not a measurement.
{"formula": "Cs3AcBi2Se6", "space_group": "C2/m", "property": "electric field gradients and quadrupole couplings", "method": {"name": "r²SCAN+rVV10", "program": "dft", "known_error": "In our tests on 74 crystals, 83 quadrupole couplings of various elements lay typically 10% from the measured ones, and within 25% four times in five, though small ones can be far off."}, "notes": ["The gradients are for atoms at rest. Vzz is the tensor's principal value of largest size. A coupling is the size of eQVzz/h, for the isotope's tabulated quadrupole moment Q (Stone, IAEA, INDC(NDS)-0833, 2021, and for Bi arXiv:2503.19488). A site's number counts its element's sites in the structure's order. The gradients are calculated with harder PAW data than usual, which can change the gradients at elements other than Bi by about a tenth.", "Spin–orbit coupling is left out, which can move the gradients at and beside Bi. In our tests it moved some heavy elements' by next to nothing, and Bi's in Bi₂Se₃ by over half.", "The remaining notes are on the crystal's structure and ground state.", "Without spin–orbit coupling, the gap in r²SCAN+rVV10 of a compound of Pb, Bi or Po can be far wider than the real one, as it is in PbTe and Bi₂Te₃.", "With spin–orbit coupling a gap in r²SCAN+rVV10 is usually too narrow, so it needn't be nearer the real one than the gap without."], "values": {"sites": {"Cs1": {"Vzz_1e21_V_per_m2": -12.9, "asymmetry": 0.05, "isotope": "133Cs", "quadrupole_coupling_size_MHz": 1.07, "highest_NQR_line_MHz": 0.23}, "Cs2": {"Vzz_1e21_V_per_m2": -12.4, "asymmetry": 0.02, "isotope": "133Cs", "quadrupole_coupling_size_MHz": 1.03, "highest_NQR_line_MHz": 0.22}, "Bi": {"Vzz_1e21_V_per_m2": -1.97, "asymmetry": 0.13, "Vzz_axis": "at 55° to its shortest bond (to Se)", "isotope": "209Bi", "quadrupole_coupling_size_MHz": 20.1, "highest_NQR_line_MHz": 3.35}, "Ac": {"Vzz_1e21_V_per_m2": 14.4, "asymmetry": 0.06}, "Se1": {"Vzz_1e21_V_per_m2": -15.5, "asymmetry": 0.28}, "Se2": {"Vzz_1e21_V_per_m2": -15.4, "asymmetry": 0.24}}}, "structure": {"cell": {"a": 7.623, "b": 13.203, "c": 8.738, "beta": 106.94}, "sites": [["Cs", "2a", 0, 0, 0], ["Cs", "4g", 0, 0.3359, 0], ["Bi", "4h", 0, 0.1668, 0.5], ["Ac", "2d", 0, 0.5, 0.5], ["Se", "4i", 0.2185, 0, 0.6949], ["Se", "8j", 0.2389, 0.3268, 0.6964]], "relaxed_in": "r²SCAN+rVV10", "starting_structure": "a calculated one from the Alexandria database"}, "ground_state": {"method": "r²SCAN+rVV10", "program": "dft", "energy_above_hull_meV_per_atom": 3, "magnetic_order": "none"}, "notes_on_the_results": {"notes": ["By Löwdin's projections, Bi's p orbital along the axis of Vzz holds 0.74 electrons, and the two across it 0.74 each on average. These counts move charge from anions to cations, so they compare only between sites with like neighbours, and to about 0.03 electron. In our tests an imbalance of under 0.2 electron followed the gradient poorly."]}, "run_times": {"this_property": ["r²SCAN+rVV10 single point with electric field gradients (12 atoms, 100 k-points, 800 eV cutoff): 50 s on 16 vCPUs (Intel Xeon).", "r²SCAN+rVV10 single point (12 atoms, 100 k-points): 19 s on 16 vCPUs (AMD EPYC).", "Together these used 18 vCPU-minutes."]}}